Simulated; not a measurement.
{"material": "amorphous SiO₂/largely crystalline HfO₂ with an oxide layer of 75% Dy and 25% Nb", "family": "dipole layers between amorphous silica and largely crystalline hafnia", "design": {"dopant": "Dy", "codopant": "Nb", "share": 25}, "added_cations_1e14_per_cm2": {"Dy": 5.44, "Nb": 1.81}, "method": "Learned potentials made this structure. NEP89 quenched the two films, and PET-MAD relaxed them, and then, with every mass set to 25 u, melted the middle of the stack at 5000 K, held it at 3200 K for 4.5 ps, cooled it to 1400 K in 9 ps and then to 100 K, and relaxed it. r²SCAN in our DFT code at 500 eV (PAW, Γ point, dipole correction) then relaxed it for up to 12 steps, towards 0.12 eV/Å. Atoms tagged 0 stayed where the potentials put them, and those tagged 2 moved as one body. The undoped stacks' and crystalline oxides' values were calculated beforehand in our DFT code, with the same PAW files. A threshold shift is the vacuum step of a blank, which is the same stack with a layer of HfO₂, less this stack's. The learned potential is poor for open 4f shells, so it melted Y in place of Dy, and only the DFT relaxation tells the two apart. There Dy is trivalent, with its 4f electrons held in the core, so their levels are left out of the gap.", "check_against_measurements": "This method missed its check: for six elements, differences between mean shifts were 0.32 V off, where 0.25 was allowed and predicting no change gives 0.44. That supports a large change's direction, and not its size. The other quantities are unchecked. Measured with Dy alone, in other stacks: about −0.25 V from a 1 nm cap, of which an unknown share reached the interface (Van Elshocht et al., Journal of Vacuum Science and Technology B 27, 209, 2009). No measured shift was compared for Nb.", "limits": "There is no silicon channel, gate metal or fixed charge, and the layer was put at the interface by hand. The potentials have no explicit long-range electrostatics. PET-MAD's energies favour large dipoles more than r²SCAN's do, so it probably exaggerates differences between layers. The slab's free faces can set its gap. The melt's height is fixed by an assumed volume for each oxide, which the added thickness mostly repeats.", "note": "This is one small glass. Its step scatters from glass to glass by 0.6 to 1.2 V, depending on the layer, so only the mean of many is a prediction. A state's shares are as our DFT code divides it among the atoms, and another division would give other shares.", "caution": "Some of these results are doubtful; see the notes after them.", "zero_of_the_shifts": "The blank only adds HfO₂ to HfO₂, which should shift nothing, yet its vacuum step lies 0.26 ± 0.05 V from that of the stack with no layer, for an unknown cause. So the zero of these shifts is unsure by about that much, and those from the blank were mostly more negative than the measured ones.", "threshold_shift_of_all_cells_V": {"mean": -0.32, "standard_error": 0.066, "cells": 128, "mean_from_the_stack_with_no_layer": -0.056}, "r2SCAN": {"vacuum_step_hafnia_less_silica_eV": -1.625, "slab_gap_eV": 3.871, "highest_filled_state_shares": {"O": 0.94, "Si": 0.03, "Hf": 0.0, "Dy": 0.02, "Nb": 0.0}, "lowest_empty_state_shares": {"O": 0.34, "Si": 0.0, "Hf": 0.12, "Dy": 0.02, "Nb": 0.52}, "threshold_shift_V": 0.273, "largest_force_left_eV_per_angstrom": 0.107, "dopants": {"Dy": {"effective_coordination_number": 5.41, "oxygen_bond_angstrom": 2.276, "share_of_its_oxygens_on_Si": 0.22, "share_of_its_oxygens_on_Hf": 0.57}, "Nb": {"effective_coordination_number": 3.98, "oxygen_bond_angstrom": 1.875, "share_of_its_oxygens_on_Si": 0.11, "share_of_its_oxygens_on_Hf": 0.44}}, "Si_O_Si_bridges": 46, "oxygens_on_one_Si": 5, "O_O_bonds": 0}, "structure_from_the_learned_potentials": {"cell_angstrom": [10.5, 10.5, 29.0], "elements": "O O O O Si O O Si O Si O Si O O O O O Si Si O O Si Si Si O Si O O O Si O O O Si Si O O O Si O Si O O Si O Si O O Si O O O O O Si O O O O O O Si O Si Si O O O Si O O Si O O Hf O O O O O Hf O Hf Hf O O O Hf Hf O Hf Hf O O Hf Hf O O O O O O O O O Hf O O Hf Hf O O O O O O O Hf O O O Hf Hf Hf O Hf Hf O O O Hf O O O Hf O O O Hf O Hf O Hf O Dy O O Dy O Dy O O Dy Dy Dy O O Nb O O Nb O O O O O", "tags": "1110101011001110101010100111111101010000011100000000000110011100111100011122121222121121222221111111221212212122121121211121112222122112211121221111111111111111111111", "positions_angstrom": [[1.323, 6.73, 9.779], [7.791, 8.272, 9.639], [1.001, 0.13, 11.825], [5.884, 2.443, 5.431], [0.629, 1.73, 11.389], [0.564, 1.267, 5.346], [7.185, 1.999, 12.178], [8.22, 1.629, 8.231], [8.854, 5.99, 9.243], [4.044, 5.277, 10.237], [4.979, 0.571, 7.196], [3.121, 4.092, 7.614], [6.837, 8.954, 12.075], [0.608, 9.213, 9.669], [1.168, 7.91, 11.999], [8.508, 2.124, 5.192], [9.34, 9.217, 11.6], [9.2, 8.319, 5.808], [1.579, 8.095, 8.968], [8.0, 7.351, 5.202], [5.585, 1.148, 9.659], [5.835, 0.018, 8.45], [8.05, 8.296, 11.251], [1.862, 1.843, 8.708], [3.276, 1.653, 5.562], [4.442, 7.827, 8.966], [8.346, 1.977, 9.775], [3.2, 4.981, 8.912], [1.553, 5.728, 13.278], [1.406, 6.262, 11.547], [8.204, 4.213, 11.12], [0.039, 5.329, 11.324], [7.012, 6.582, 7.479], [9.03, 5.576, 10.815], [3.934, 6.487, 6.101], [3.09, 8.575, 9.391], [9.583, 1.3, 7.428], [5.411, 6.386, 5.406], [4.66, 1.943, 6.381], [0.157, 7.94, 5.159], [6.974, 6.236, 5.878], [2.14, 1.431, 14.64], [3.153, 1.905, 9.734], [8.332, 2.622, 11.247], [1.915, 0.639, 7.617], [9.534, 1.0, 5.824], [1.792, 3.168, 7.746], [2.84, 7.321, 5.242], [8.152, 7.243, 8.44], [7.395, 0.229, 8.043], [2.162, 9.77, 5.356], [4.149, 7.168, 7.542], [7.429, 4.682, 5.56], [3.195, 5.057, 6.326], [1.643, 8.293, 5.739], [1.747, 2.544, 12.199], [4.95, 6.621, 9.957], [9.048, 9.944, 5.557], [7.467, 2.858, 7.473], [8.343, 6.766, 11.698], [4.902, 3.866, 10.42], [5.922, 1.921, 13.152], [4.41, 3.12, 7.47], [1.981, 0.748, 5.971], [4.617, 2.25, 10.356], [0.65, 1.794, 9.772], [5.521, 9.016, 8.831], [9.698, 2.138, 11.949], [7.337, 3.072, 5.865], [9.196, 7.953, 7.411], [1.437, 8.235, 7.336], [0.416, 9.155, 11.274], [7.119, 3.234, 19.869], [0.48, 0.554, 19.818], [2.124, 0.53, 23.413], [0.372, 6.928, 23.837], [4.661, 1.9, 11.999], [2.128, 9.777, 21.829], [3.937, 9.424, 12.111], [5.625, 9.784, 21.825], [9.124, 0.531, 23.411], [5.625, 7.257, 22.026], [9.205, 9.679, 19.694], [5.624, 0.534, 23.41], [4.006, 5.632, 19.108], [9.322, 3.266, 17.748], [5.624, 2.007, 22.02], [5.606, 10.264, 16.136], [7.376, 8.371, 22.309], [7.375, 4.488, 23.782], [5.624, 5.783, 23.414], [0.376, 3.116, 22.311], [3.876, 4.488, 23.786], [0.346, 8.542, 20.225], [3.403, 7.324, 18.193], [0.249, 2.092, 18.563], [3.967, 0.797, 16.855], [5.93, 0.906, 18.714], [1.616, 6.266, 18.786], [2.183, 2.933, 18.239], [0.375, 4.486, 23.782], [9.125, 7.252, 22.016], [0.444, 0.926, 16.95], [7.378, 6.931, 23.836], [7.313, 8.984, 20.121], [7.376, 3.12, 22.308], [2.125, 7.249, 22.023], [9.688, 3.497, 14.626], [3.874, 8.369, 22.313], [7.017, 7.157, 17.097], [7.375, 9.738, 23.784], [0.373, 9.736, 23.78], [6.716, 6.163, 18.816], [2.125, 1.999, 22.021], [0.536, 3.424, 20.144], [5.248, 8.657, 17.843], [3.873, 6.929, 23.841], [5.733, 4.693, 19.679], [9.126, 2.002, 22.022], [2.097, 8.97, 18.008], [7.342, 3.833, 16.423], [2.175, 4.537, 19.659], [3.874, 3.12, 22.311], [3.993, 1.972, 18.503], [7.159, 1.048, 16.364], [5.457, 9.707, 19.657], [2.124, 5.78, 23.414], [5.624, 4.535, 21.827], [3.874, 1.679, 23.837], [3.876, 9.738, 23.786], [5.367, 4.167, 15.824], [7.374, 1.681, 23.835], [9.122, 9.78, 21.826], [3.946, 3.341, 20.175], [7.375, 2.346, 17.991], [9.126, 4.529, 21.825], [0.375, 1.678, 23.84], [2.666, 7.116, 16.383], [1.99, 9.752, 19.818], [9.131, 8.602, 17.98], [9.124, 5.782, 23.408], [5.024, 7.102, 13.321], [0.376, 8.366, 22.308], [2.127, 4.528, 21.83], [9.084, 10.159, 16.428], [5.312, 3.422, 17.81], [8.771, 0.876, 18.595], [3.243, 6.472, 14.424], [4.225, 9.232, 14.912], [0.379, 7.209, 17.017], [5.689, 0.504, 13.947], [8.715, 6.286, 16.402], [2.946, 0.755, 12.873], [2.029, 10.252, 16.047], [1.429, 3.663, 14.264], [3.636, 0.476, 19.761], [0.27, 8.962, 15.685], [9.277, 4.391, 16.142], [0.544, 5.033, 16.267], [3.792, 8.431, 20.115], [5.259, 8.88, 13.177], [5.787, 3.14, 14.162], [3.48, 4.417, 15.118], [5.646, 6.119, 16.084], [7.108, 8.878, 15.933], [2.99, 5.639, 11.395]]}, "structure_after_r2SCAN": {"cell_angstrom": [10.5, 10.5, 29.0], "elements": "O O O O Si O O Si O Si O Si O O O O O Si Si O O Si Si Si O Si O O O Si O O O Si Si O O O Si O Si O O Si O Si O O Si O O O O O Si O O O O O O Si O Si Si O O O Si O O Si O O Hf O O O O O Hf O Hf Hf O O O Hf Hf O Hf Hf O O Hf Hf O O O O O O O O O Hf O O Hf Hf O O O O O O O Hf O O O Hf Hf Hf O Hf Hf O O O Hf O O O Hf O O O Hf O Hf O Hf O Dy O O Dy O Dy O O Dy Dy Dy O O Nb O O Nb O O O O O", "tags": "1110101011001110101010100111111101010000011100000000000110011100111100011122121222121121222221111111221212212122121121211121112222122112211121221111111111111111111111", "positions_angstrom": [[1.306, 6.694, 9.707], [7.812, 8.248, 9.669], [1.055, 0.064, 11.796], [5.884, 2.443, 5.431], [0.665, 1.656, 11.356], [0.564, 1.267, 5.346], [7.194, 1.932, 12.226], [8.22, 1.629, 8.231], [8.791, 5.935, 9.195], [4.043, 5.285, 10.221], [4.979, 0.571, 7.196], [3.121, 4.092, 7.614], [6.89, 8.849, 12.15], [0.566, 9.161, 9.657], [1.193, 7.833, 11.941], [8.508, 2.124, 5.192], [9.371, 9.161, 11.646], [9.2, 8.319, 5.808], [1.569, 8.087, 8.948], [8.0, 7.351, 5.202], [5.604, 1.177, 9.626], [5.835, 0.018, 8.45], [8.089, 8.23, 11.28], [1.862, 1.843, 8.708], [3.276, 1.653, 5.562], [4.431, 7.836, 8.966], [8.352, 1.935, 9.788], [3.184, 4.99, 8.907], [1.279, 5.603, 13.079], [1.331, 6.169, 11.4], [8.164, 4.142, 11.134], [0.03, 5.169, 11.073], [7.012, 6.582, 7.479], [8.994, 5.481, 10.742], [3.934, 6.487, 6.101], [3.068, 8.565, 9.39], [9.583, 1.3, 7.428], [5.411, 6.386, 5.406], [4.66, 1.943, 6.381], [0.157, 7.94, 5.159], [6.974, 6.236, 5.878], [1.735, 1.393, 14.42], [3.159, 1.919, 9.684], [8.34, 2.553, 11.27], [1.915, 0.639, 7.617], [9.534, 1.0, 5.824], [1.792, 3.168, 7.746], [2.84, 7.321, 5.242], [8.152, 7.243, 8.44], [7.395, 0.229, 8.043], [2.162, 9.77, 5.356], [4.149, 7.168, 7.542], [7.429, 4.682, 5.56], [3.195, 5.057, 6.326], [1.643, 8.293, 5.739], [1.794, 2.515, 12.08], [4.935, 6.636, 9.96], [9.048, 9.944, 5.557], [7.467, 2.858, 7.473], [8.416, 6.691, 11.677], [4.933, 3.896, 10.342], [5.813, 2.006, 13.038], [4.41, 3.12, 7.47], [1.981, 0.748, 5.971], [4.616, 2.288, 10.265], [0.639, 1.729, 9.745], [5.516, 9.02, 8.837], [9.731, 2.066, 11.948], [7.337, 3.072, 5.865], [9.196, 7.953, 7.411], [1.437, 8.235, 7.336], [0.435, 9.107, 11.266], [6.576, 3.217, 19.537], [-0.044, 0.518, 19.446], [1.549, 0.514, 23.006], [-0.203, 6.913, 23.431], [4.611, 1.957, 11.88], [1.552, 9.761, 21.422], [4.12, 9.507, 11.881], [5.05, 9.768, 21.419], [8.548, 0.515, 23.004], [5.05, 7.241, 21.62], [8.634, 9.644, 19.294], [5.049, 0.518, 23.003], [3.493, 5.553, 18.616], [8.848, 3.201, 17.382], [5.049, 1.991, 21.613], [5.097, 10.327, 15.938], [6.8, 8.355, 21.902], [6.8, 4.472, 23.376], [5.049, 5.767, 23.007], [-0.199, 3.1, 21.904], [3.3, 4.472, 23.379], [-0.238, 8.505, 19.788], [2.886, 7.274, 17.794], [-0.241, 2.035, 18.167], [3.383, 0.774, 16.548], [5.395, 0.841, 18.278], [1.14, 6.297, 18.446], [1.662, 2.904, 17.837], [-0.201, 4.47, 23.376], [8.55, 7.236, 21.61], [-0.086, 0.83, 16.569], [6.802, 6.915, 23.429], [6.75, 8.957, 19.738], [6.8, 3.105, 21.902], [1.549, 7.233, 21.616], [9.287, 3.556, 14.302], [3.298, 8.353, 21.906], [6.573, 7.237, 16.763], [6.8, 9.723, 23.377], [-0.202, 9.72, 23.373], [6.216, 6.164, 18.444], [1.549, 1.984, 21.615], [-0.003, 3.402, 19.731], [4.776, 8.663, 17.469], [3.297, 6.913, 23.434], [5.213, 4.695, 19.286], [8.55, 1.986, 21.615], [1.541, 8.919, 17.615], [6.9, 3.883, 16.214], [1.629, 4.507, 19.254], [3.299, 3.104, 21.904], [3.461, 1.955, 18.148], [6.714, 1.052, 16.06], [4.895, 9.686, 19.286], [1.549, 5.764, 23.008], [5.049, 4.519, 21.421], [3.299, 1.664, 23.43], [3.301, 9.722, 23.38], [4.963, 4.227, 15.573], [6.798, 1.665, 23.428], [8.547, 9.764, 21.419], [3.376, 3.337, 19.792], [6.91, 2.342, 17.668], [8.55, 4.513, 21.418], [-0.201, 1.662, 23.434], [2.159, 7.128, 15.978], [1.437, 9.711, 19.414], [8.41, 8.589, 17.53], [8.549, 5.766, 23.002], [4.814, 7.124, 13.186], [-0.2, 8.35, 21.902], [1.552, 4.512, 21.423], [8.583, 10.157, 15.97], [4.828, 3.381, 17.488], [8.26, 0.85, 18.261], [2.945, 6.435, 14.104], [3.718, 9.444, 14.56], [-0.137, 7.206, 16.69], [5.376, 0.641, 13.839], [8.215, 6.306, 16.021], [3.036, 0.695, 12.889], [1.524, 10.135, 15.646], [1.109, 3.542, 14.031], [3.091, 0.444, 19.389], [-0.283, 8.89, 15.314], [8.816, 4.413, 15.809], [0.053, 5.018, 16.122], [3.245, 8.391, 19.704], [5.228, 8.857, 13.122], [5.594, 3.305, 13.92], [3.091, 4.363, 14.862], [5.145, 6.174, 15.796], [6.467, 8.866, 15.369], [2.965, 5.625, 11.382]]}, "notes_on_the_results": {"known_limit": "Where our DFT code holds a lanthanide's 4f shell in the core, it uses pslibrary's PAW files with an added f projector. That projector was set by agreement with VASP, so a repeat in VASP isn't wholly independent. "}, "run_times": ["melt and quench of 2 cells with the learned potential PET-MAD, 64 runs (166 atoms): 2,020 to 5,031 s each on 4 vCPUs (AMD EPYC, Intel Xeon).", "r²SCAN relaxation in our DFT code, 128 runs (166 atoms): 117 to 952 s each on 16 vCPUs (AMD EPYC, Intel Xeon).", "HSE06 single point in our DFT code, 4 runs (166 atoms): 514 to 1,185 s each on 16 vCPUs (AMD EPYC, Intel Xeon)."]}